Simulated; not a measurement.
{"formula": "LaFeRhSi2", "space_group": "I-4m2", "property": "altermagnetism and spin splitting", "method": {"name": "r²SCAN", "program": "dft", "known_error": "Its classing of a given order agreed with a second analysis for all 137 antiferromagnets in our tests, so it is as sure as the calculated order and structure."}, "notes": ["In the calculated order, spins are opposed in half of the Fe–Fe pairs at 4.12 Å and in all at 5.83 Å. The real crystal's pattern can be another.", "The remaining notes are on the crystal's structure and ground state.", "r²SCAN puts the magnetic metals Cr, Fe and Co too low in energy beside many of their compounds, so one that has been made can seem unstable, most of all where that element is among its competing phases.", "r²SCAN can give a metal moments that are too large, or that the real one lacks, and can choose the wrong order."], "structure": {"cell": {"a": 4.121, "c": 10.161}, "sites": [["La", "2a", 0, 0, 0], ["Fe", "2c", 0, 0.5, 0.25], ["Rh", "2d", 0, 0.5, 0.75], ["Si", "4e", 0, 0, 0.3664]], "relaxed_in": "r²SCAN", "starting_structure": "a calculated one from the Materials Project"}, "values": {"is_altermagnet": false, "largest_spin_moment_within_a_sphere_μB": 1.91}, "ground_state": {"method": "r²SCAN", "program": "dft", "energy_above_hull_meV_per_atom": 42, "magnetic_order": "antiferromagnetic"}, "notes_on_the_results": {"notes": ["It isn't an altermagnet, since a translation takes one spin's atoms to the other's, which makes the two spins' bands the same at every k-point. None of the orders that were searched is one."]}}